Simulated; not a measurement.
{"series": "Wet etching by water, with 3 further water molecules: Ge–H, with H or SiH₃ on the centre", "what_changes": "the number of SiH₃ groups on the centre", "about": "These values are gathered from the members' own records, and the series may have further members that aren't given here. A pair of members is compared in the methods that have both. The methods disagree on it if two put it in opposite orders, each by more than any stated margin, and it's otherwise too close to tell if one is within that margin. Signs are counted likewise. A percentage is null where the mean size is within the margin. Agreement between methods doesn't show that they're right.", "quantities": [{"quantity": "the free-energy barrier at 25 °C, in kJ/mol, as the largest rise from the separate reactants, their complex or an intermediate", "methods_and_checks": ["Each cluster is a free molecule, whose name gives the bond that breaks after a dash, or as atoms 1 and 2 of its SMILES, and one step's rate isn't a film's etch rate. The functionals' values are def2-TZVPD single points by PySCF 2.15.1, in SMD water unless another continuum is named, on B3LYP-D4's structures, which a learned potential proposed, and with B3LYP-D4's vibrations. Any CCSD(T) is Psi4 1.11's DLPNO, with MP2's correction to the basis limit and ωB97M-V's solvation. The separate reactants are the cluster alone, and the etchant with its waters, each at 1 mol/L but for water, which is pure. Every method's barrier is along the path whose top is the lowest found by ωB97M-V, though it may start from a minimum beside that path, and every method's highest free energy is on that same path, which needn't be the lowest by the other methods. These calculations missed their check against measurements. ωB97M-V's barriers are 13 kJ/mol (17%) off on average for molecules in water, and order 49 of 53 clearly different pairs rightly, but its differences are about as far off as the measured ones are large. Against films' etch rates it's 27 kJ/mol (30%) off for Si, Ge and their compounds, and 44 (54%) too low for metals' oxides. It orders only 24 of 35 clear pairs of films rightly, and wrongly makes nitride faster than silica in dilute HF, and Ge slower than Si in H₂O₂."], "members": [{"member": "GeH₃–H", "note": "Direct.", "ωB97M-V": 187.8, "PBE0-D3(BJ)": 175.0, "r²SCAN-D4": 165.5, "LC-ωPBE-D3(BJ)": 188.2, "CCSD(T)": 208.4, "ωB97M-V in C-PCM": 197.1}, {"member": "GeH₂(SiH₃)–H", "note": "Direct.", "ωB97M-V": 188.9, "PBE0-D3(BJ)": 177.4, "r²SCAN-D4": 168.0, "LC-ωPBE-D3(BJ)": 189.5, "CCSD(T)": 210.8, "ωB97M-V in C-PCM": 200.5}, {"member": "GeH(SiH₃)₂–H", "note": "Direct.", "ωB97M-V": 188.1, "PBE0-D3(BJ)": 177.1, "r²SCAN-D4": 167.7, "LC-ωPBE-D3(BJ)": 189.1, "CCSD(T)": 210.4, "ωB97M-V in C-PCM": 200.5}, {"member": "Ge(SiH₃)₃–H", "note": "Direct.", "ωB97M-V": 196.5, "PBE0-D3(BJ)": 187.9, "r²SCAN-D4": 181.5, "LC-ωPBE-D3(BJ)": 199.3, "CCSD(T)": 216.3, "ωB97M-V in C-PCM": 219.5}], "agreement": {"margin": 4.0, "all methods": {"on_each_member's_sign": {"agree": 4, "disagree": 0}, "on_each_pair's_order": {"agree": 3, "disagree": 0, "too_close_to_tell": 3}}, "PBE0-D3(BJ) against ωB97M-V": {"on_each_member's_sign": {"agree": 4, "disagree": 0}, "on_each_pair's_order": {"agree": 3, "disagree": 0, "too_close_to_tell": 3}, "mean_difference": -11.0, "mean_absolute_difference_as_percent_of_the_mean_size": 5.8, "mean_absolute_difference_in_changes_between_members_as_percent_of_their_mean_size": 48.7}, "r²SCAN-D4 against ωB97M-V": {"on_each_member's_sign": {"agree": 4, "disagree": 0}, "on_each_pair's_order": {"agree": 3, "disagree": 0, "too_close_to_tell": 3}, "mean_difference": -19.7, "mean_absolute_difference_as_percent_of_the_mean_size": 10.3, "mean_absolute_difference_in_changes_between_members_as_percent_of_their_mean_size": 83.3}, "LC-ωPBE-D3(BJ) against ωB97M-V": {"on_each_member's_sign": {"agree": 4, "disagree": 0}, "on_each_pair's_order": {"agree": 3, "disagree": 0, "too_close_to_tell": 3}, "mean_difference": 1.2, "mean_absolute_difference_as_percent_of_the_mean_size": 0.6, "mean_absolute_difference_in_changes_between_members_as_percent_of_their_mean_size": 28.3}, "CCSD(T) against ωB97M-V": {"on_each_member's_sign": {"agree": 4, "disagree": 0}, "on_each_pair's_order": {"agree": 3, "disagree": 0, "too_close_to_tell": 3}, "mean_difference": 21.2, "mean_absolute_difference_as_percent_of_the_mean_size": 11.1, "mean_absolute_difference_in_changes_between_members_as_percent_of_their_mean_size": 32.7}, "ωB97M-V in C-PCM against ωB97M-V": {"on_each_member's_sign": {"agree": 4, "disagree": 0}, "on_each_pair's_order": {"agree": 3, "disagree": 0, "too_close_to_tell": 3}, "mean_difference": 14.1, "mean_absolute_difference_as_percent_of_the_mean_size": 7.4, "mean_absolute_difference_in_changes_between_members_as_percent_of_their_mean_size": 155.8}}}, {"quantity": "the path's highest free energy above the separate reactants at 25 °C, in kJ/mol", "methods_and_checks": ["Each cluster is a free molecule, whose name gives the bond that breaks after a dash, or as atoms 1 and 2 of its SMILES, and one step's rate isn't a film's etch rate. The functionals' values are def2-TZVPD single points by PySCF 2.15.1, in SMD water unless another continuum is named, on B3LYP-D4's structures, which a learned potential proposed, and with B3LYP-D4's vibrations. Any CCSD(T) is Psi4 1.11's DLPNO, with MP2's correction to the basis limit and ωB97M-V's solvation. The separate reactants are the cluster alone, and the etchant with its waters, each at 1 mol/L but for water, which is pure. Every method's barrier is along the path whose top is the lowest found by ωB97M-V, though it may start from a minimum beside that path, and every method's highest free energy is on that same path, which needn't be the lowest by the other methods. These calculations missed their check against measurements. ωB97M-V's barriers are 13 kJ/mol (17%) off on average for molecules in water, and order 49 of 53 clearly different pairs rightly, but its differences are about as far off as the measured ones are large. Against films' etch rates it's 27 kJ/mol (30%) off for Si, Ge and their compounds, and 44 (54%) too low for metals' oxides. It orders only 24 of 35 clear pairs of films rightly, and wrongly makes nitride faster than silica in dilute HF, and Ge slower than Si in H₂O₂."], "members": [{"member": "GeH₃–H", "ωB97M-V": 187.8, "PBE0-D3(BJ)": 175.0, "r²SCAN-D4": 165.5, "LC-ωPBE-D3(BJ)": 188.2, "CCSD(T)": 208.4, "ωB97M-V in C-PCM": 197.1}, {"member": "GeH₂(SiH₃)–H", "ωB97M-V": 188.9, "PBE0-D3(BJ)": 177.4, "r²SCAN-D4": 168.0, "LC-ωPBE-D3(BJ)": 189.5, "CCSD(T)": 210.8, "ωB97M-V in C-PCM": 200.5}, {"member": "GeH(SiH₃)₂–H", "ωB97M-V": 188.1, "PBE0-D3(BJ)": 177.1, "r²SCAN-D4": 167.7, "LC-ωPBE-D3(BJ)": 189.1, "CCSD(T)": 210.4, "ωB97M-V in C-PCM": 200.5}, {"member": "Ge(SiH₃)₃–H", "ωB97M-V": 196.5, "PBE0-D3(BJ)": 187.9, "r²SCAN-D4": 181.5, "LC-ωPBE-D3(BJ)": 199.3, "CCSD(T)": 216.3, "ωB97M-V in C-PCM": 219.5}], "agreement": {"margin": 4.0, "all methods": {"on_each_member's_sign": {"agree": 4, "disagree": 0}, "on_each_pair's_order": {"agree": 3, "disagree": 0, "too_close_to_tell": 3}}, "PBE0-D3(BJ) against ωB97M-V": {"on_each_member's_sign": {"agree": 4, "disagree": 0}, "on_each_pair's_order": {"agree": 3, "disagree": 0, "too_close_to_tell": 3}, "mean_difference": -11.0, "mean_absolute_difference_as_percent_of_the_mean_size": 5.8, "mean_absolute_difference_in_changes_between_members_as_percent_of_their_mean_size": 48.7}, "r²SCAN-D4 against ωB97M-V": {"on_each_member's_sign": {"agree": 4, "disagree": 0}, "on_each_pair's_order": {"agree": 3, "disagree": 0, "too_close_to_tell": 3}, "mean_difference": -19.7, "mean_absolute_difference_as_percent_of_the_mean_size": 10.3, "mean_absolute_difference_in_changes_between_members_as_percent_of_their_mean_size": 83.3}, "LC-ωPBE-D3(BJ) against ωB97M-V": {"on_each_member's_sign": {"agree": 4, "disagree": 0}, "on_each_pair's_order": {"agree": 3, "disagree": 0, "too_close_to_tell": 3}, "mean_difference": 1.2, "mean_absolute_difference_as_percent_of_the_mean_size": 0.6, "mean_absolute_difference_in_changes_between_members_as_percent_of_their_mean_size": 28.3}, "CCSD(T) against ωB97M-V": {"on_each_member's_sign": {"agree": 4, "disagree": 0}, "on_each_pair's_order": {"agree": 3, "disagree": 0, "too_close_to_tell": 3}, "mean_difference": 21.2, "mean_absolute_difference_as_percent_of_the_mean_size": 11.1, "mean_absolute_difference_in_changes_between_members_as_percent_of_their_mean_size": 32.7}, "ωB97M-V in C-PCM against ωB97M-V": {"on_each_member's_sign": {"agree": 4, "disagree": 0}, "on_each_pair's_order": {"agree": 3, "disagree": 0, "too_close_to_tell": 3}, "mean_difference": 14.1, "mean_absolute_difference_as_percent_of_the_mean_size": 7.4, "mean_absolute_difference_in_changes_between_members_as_percent_of_their_mean_size": 155.8}}}, {"quantity": "the free energy of the whole reaction with the neutral reagent, between separate molecules with no explicit water at 25 °C, in kJ/mol", "methods_and_checks": ["Each cluster is a free molecule, whose name gives the bond that breaks after a dash, or as atoms 1 and 2 of its SMILES, and one step's rate isn't a film's etch rate. The functionals' values are def2-TZVPD single points by PySCF 2.15.1, in SMD water unless another continuum is named, on B3LYP-D4's structures, which a learned potential proposed, and with B3LYP-D4's vibrations. Any CCSD(T) is Psi4 1.11's DLPNO, with MP2's correction to the basis limit and ωB97M-V's solvation. The separate reactants are the cluster alone, and the etchant with its waters, each at 1 mol/L but for water, which is pure.", "Against eight measured equilibria, ωB97M-V's net reactions are 28 kJ/mol (109%) too favourable for the four in which HF replaces a borate's OH, and 6 (47%) off on average for the rest."], "members": [{"member": "GeH₃–H", "ωB97M-V": 1.5, "PBE0-D3(BJ)": 7.2, "r²SCAN-D4": -1.9, "LC-ωPBE-D3(BJ)": 5.3, "CCSD(T)": 4.7, "ωB97M-V in C-PCM": -0.6}, {"member": "GeH₂(SiH₃)–H", "ωB97M-V": 6.1, "PBE0-D3(BJ)": 12.2, "r²SCAN-D4": 2.9, "LC-ωPBE-D3(BJ)": 10.1, "CCSD(T)": 9.8, "ωB97M-V in C-PCM": 3.0}, {"member": "GeH(SiH₃)₂–H", "ωB97M-V": 11.5, "PBE0-D3(BJ)": 16.5, "r²SCAN-D4": 6.6, "LC-ωPBE-D3(BJ)": 15.7, "CCSD(T)": 15.6, "ωB97M-V in C-PCM": 8.3}, {"member": "Ge(SiH₃)₃–H", "ωB97M-V": 17.2, "PBE0-D3(BJ)": 22.4, "r²SCAN-D4": 12.1, "LC-ωPBE-D3(BJ)": 21.8, "CCSD(T)": 21.6, "ωB97M-V in C-PCM": 13.3}], "agreement": {"margin": 4.0, "all methods": {"on_each_member's_sign": {"agree": 2, "disagree": 0, "too_close_to_tell": 2}, "on_each_pair's_order": {"agree": 4, "disagree": 0, "too_close_to_tell": 2}}, "PBE0-D3(BJ) against ωB97M-V": {"on_each_member's_sign": {"agree": 3, "disagree": 0, "too_close_to_tell": 1}, "on_each_pair's_order": {"agree": 6, "disagree": 0}, "mean_difference": 5.5, "mean_absolute_difference_as_percent_of_the_mean_size": 60.6, "mean_absolute_difference_in_changes_between_members_as_percent_of_their_mean_size": 7.2}, "r²SCAN-D4 against ωB97M-V": {"on_each_member's_sign": {"agree": 2, "disagree": 0, "too_close_to_tell": 2}, "on_each_pair's_order": {"agree": 5, "disagree": 0, "too_close_to_tell": 1}, "mean_difference": -4.15, "mean_absolute_difference_as_percent_of_the_mean_size": 45.7, "mean_absolute_difference_in_changes_between_members_as_percent_of_their_mean_size": 13.7}, "LC-ωPBE-D3(BJ) against ωB97M-V": {"on_each_member's_sign": {"agree": 3, "disagree": 0, "too_close_to_tell": 1}, "on_each_pair's_order": {"agree": 6, "disagree": 0}, "mean_difference": 4.15, "mean_absolute_difference_as_percent_of_the_mean_size": 45.7, "mean_absolute_difference_in_changes_between_members_as_percent_of_their_mean_size": 5.0}, "CCSD(T) against ωB97M-V": {"on_each_member's_sign": {"agree": 3, "disagree": 0, "too_close_to_tell": 1}, "on_each_pair's_order": {"agree": 6, "disagree": 0}, "mean_difference": 3.85, "mean_absolute_difference_as_percent_of_the_mean_size": 42.4, "mean_absolute_difference_in_changes_between_members_as_percent_of_their_mean_size": 7.6}, "ωB97M-V in C-PCM against ωB97M-V": {"on_each_member's_sign": {"agree": 2, "disagree": 0, "too_close_to_tell": 2}, "on_each_pair's_order": {"agree": 5, "disagree": 0, "too_close_to_tell": 1}, "mean_difference": -3.07, "mean_absolute_difference_as_percent_of_the_mean_size": 33.9, "mean_absolute_difference_in_changes_between_members_as_percent_of_their_mean_size": 10.5}}}]}